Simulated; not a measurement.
{"formula": "Li6WO6", "space_group": "R-3", "property": "refractive index and optical absorption", "method": {"name": "r²SCAN by independent particles, moved to HSE06's gap, without excitons, local fields, phonons or spin–orbit coupling", "program": "dft", "known_error": "In our tests on 54 crystals with direct gaps over 1.2 eV, it missed the refractive index measured below the gap by 3% on average, while Abbe numbers were about a quarter too high, and absorption near the edge was often only half the measured."}, "notes": ["If p, d or f levels of W form a band edge, spin–orbit coupling mixes them, which can brighten a weak or forbidden transition, though not one that parity forbids, and can shrink the spread between polarisations.", "The onsets share the error of HSE06's gap. In our tests on 35 oxides of early transition metals to which it gave over 4 eV, HSE06's gap was always wider than the measured one, mostly an edge of absorption, by 1.0 eV on average.", "Coordinates of k are in the reciprocal axes of the conventional cell.", "The remaining notes are on the crystal's structure and ground state.", "In a wide-gap oxide of Ti, V, Nb, Ta, Mo or W, the gap in r²SCAN is typically 0 to 15% below the measured edge of absorption, by our tests."], "caution": "Some of these results are doubtful; see the notes after them.", "values": {"refractive_index_at_long_wavelengths": 1.89, "electronic_permittivity": 3.59, "refractive_index_at_589_nm": 1.94, "birefringence_at_long_wavelengths": 0.0, "birefringence_at_589_nm": 0.001, "abbe_number": 28, "onset_of_direct_absorption_at_1_per_μm_eV": 5.07, "onset_above_band_gap_eV": 0.1, "onset_of_direct_absorption_at_10_per_μm_eV": 5.32, "direct_absorption_at_589_nm_per_μm": 0, "efficiency_of_an_ideal_solar_cell_0.5_μm_thick_by_direct_absorption_percent": 0.0}, "structure": {"cell": {"a": 7.805, "c": 6.94}, "sites": [["Li", "18f", 0.0301, 0.2659, 0.6742], ["W", "3a", 0, 0, 0], ["O", "18f", 0.0601, 0.2256, 0.1594]], "relaxed_in": "r²SCAN", "starting_structure": "a calculated one from the Open Quantum Materials Database"}, "ground_state": {"method": "r²SCAN", "program": "dft", "energy_above_hull_meV_per_atom": 0, "magnetic_order": "none"}, "notes_on_the_results": {"notes": ["Every transition is moved up by 1.08 eV, which makes the least direct gap 5.03 eV, as in HSE06. The band gap in HSE06 is 4.96 eV, and without phonons nothing is absorbed between the two.", "The transition across r²SCAN's least direct gap, at a point near k = (0.4, 0.56, 0.03), is weak: its Kane energy 2|p|²/m is 0.03 eV, as a mean over polarisations (0.04 across c and 0.00 along c). The first transition at that point whose mean Kane energy is 1 eV or more lies 0.85 eV higher.", "Some polarisation reaches 1 per μm at 5.05 eV, and at 5.16 eV all of them do, a spread of 0.11 eV. By axis, it is first reached at 5.05 eV across c and 5.16 eV along c.", "Up to 12 eV, the mean ε₂, smoothed by 0.1 eV, has peaks of 6.5 at 6.4 eV and 4.4 at 11.1 eV.", "Spin–orbit coupling, which is left out, narrows the least direct gap by 0.07 eV, and may move the onsets by as much."]}, "run_times": {"this_property": ["HSE06 single point with band energies (13 atoms, 54 k-points, bands at 5 k-points): 11 s on 16 vCPUs (Intel Xeon).", "r²SCAN single point with independent-particle optics (13 atoms, 144 k-points, 71 bands, k·p interpolation between the k-points): 20 s on 4 vCPUs (AMD EPYC).", "r²SCAN single point with independent-particle optics (13 atoms, 144 k-points, 1 k-point for the optics, 25 empty bands): 5 s on 4 vCPUs (AMD EPYC).", "Together these used 4.6 vCPU-minutes."]}}